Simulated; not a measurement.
{"formula": "PuP4O12", "space_group": "C2/m", "property": "electric field gradients and quadrupole couplings", "method": {"name": "r²SCAN+U (U = 1 eV on Pu)", "program": "dft", "known_error": "In our tests on 74 crystals, none a known magnet or with a U, 83 quadrupole couplings lay typically 10% from the measured ones, but small ones can be far off, and in four salts with nearly degenerate d orbitals Fe's Mössbauer splittings were mostly 1.6 to 3 times too large."}, "notes": ["The gradients are for atoms at rest. Vzz is the tensor's principal value of largest size. A coupling is the size of eQVzz/h, for the isotope's tabulated quadrupole moment Q (Stone, IAEA, INDC(NDS)-0833, 2021). A site's number counts its element's sites in the structure's order.", "Spin–orbit coupling is left out, which can move the gradients at and beside Pu. In our tests it moved some heavy elements' by next to nothing, and Bi's in Bi₂Se₃ by over half.", "The remaining notes are on the crystal's structure and ground state.", "r²SCAN+U can choose the wrong magnetic order, or give one to a crystal that really has none."], "caution": "The crystal's structure or ground state is in some doubt; see the notes after the results.", "values": {"sites": {"Pu": {"Vzz_1e21_V_per_m2": null}, "P1": {"Vzz_1e21_V_per_m2": -6.95, "asymmetry": 0.76}, "P2": {"Vzz_1e21_V_per_m2": -7.05, "asymmetry": 0.73}, "O1": {"Vzz_1e21_V_per_m2": 14.9, "asymmetry": 0.27, "Vzz_axis": "at 17° to its shortest bond (to P)", "isotope": "17O", "quadrupole_coupling_size_MHz": 9.21, "highest_NQR_line_MHz": 2.72}, "O2": {"Vzz_1e21_V_per_m2": 16.1, "asymmetry": 0.05, "Vzz_axis": "towards a neighbouring P", "isotope": "17O", "quadrupole_coupling_size_MHz": 9.97, "highest_NQR_line_MHz": 2.99}, "O3": {"Vzz_1e21_V_per_m2": 14.2, "asymmetry": 0.23, "Vzz_axis": "along b", "isotope": "17O", "quadrupole_coupling_size_MHz": 8.77, "highest_NQR_line_MHz": 2.61}, "O4": {"Vzz_1e21_V_per_m2": 13.4, "asymmetry": 0.47, "Vzz_axis": "along b", "isotope": "17O", "quadrupole_coupling_size_MHz": 8.32, "highest_NQR_line_MHz": 2.4}, "O5": {"Vzz_1e21_V_per_m2": 9.99, "asymmetry": 0.15, "Vzz_axis": "towards a neighbouring P", "isotope": "17O", "quadrupole_coupling_size_MHz": 6.19, "highest_NQR_line_MHz": 1.85}, "O6": {"Vzz_1e21_V_per_m2": 9.35, "asymmetry": 0.18, "Vzz_axis": "towards a neighbouring P", "isotope": "17O", "quadrupole_coupling_size_MHz": 5.79, "highest_NQR_line_MHz": 1.72}, "O7": {"Vzz_1e21_V_per_m2": 9.52, "asymmetry": 0.16, "Vzz_axis": "towards a neighbouring P", "isotope": "17O", "quadrupole_coupling_size_MHz": 5.89, "highest_NQR_line_MHz": 1.76}, "O8": {"Vzz_1e21_V_per_m2": 9.99, "asymmetry": 0.21, "Vzz_axis": "towards a neighbouring P", "isotope": "17O", "quadrupole_coupling_size_MHz": 6.19, "highest_NQR_line_MHz": 1.84}}}, "structure": {"cell": {"a": 11.759, "b": 12.848, "c": 8.288, "beta": 134.4}, "sites": [["Pu", "4g", 0, 0.2165, 0], ["P", "8j", 0.1178, 0.3868, 0.4689], ["P", "8j", 0.1427, 0.1164, 0.7536], ["O", "4h", 0, 0.1532, 0.5], ["O", "4h", 0, 0.3874, 0.5], ["O", "4i", 0.173, 0, 0.7232], ["O", "4i", 0.4111, 0, 0.6353], ["O", "8j", 0.0613, 0.3095, 0.2936], ["O", "8j", 0.0943, 0.1166, 0.8778], ["O", "8j", 0.2156, 0.1208, 0.3071], ["O", "8j", 0.2164, 0.3209, 0.1539]], "relaxed_in": "r²SCAN+U (U = 1 eV on Pu)", "starting_structure": "a guess, made by putting other elements into another crystal's structure, and relaxing or resizing it with learned potentials"}, "ground_state": {"method": "r²SCAN+U", "program": "dft", "energy_above_hull_meV_per_atom": 0, "magnetic_order": "ferromagnetic", "kind_of_order_is_decided_in_this_method": false}, "notes_on_the_results": {"notes": ["In 10²¹ V/m², Vzz comes out as +35.2 (asymmetry 0.17) at Pu. That isn't given as a value, since the f shell may be partly filled, and this calculation can't be relied on for which of its orbitals are filled.", "By Löwdin's projections, O1's p orbital along the axis of Vzz holds 1.48 electrons, and the two across it 1.82 each on average; O2's p orbital along the axis of Vzz holds 1.49 electrons, and the two across it 1.84 each on average; O3's p orbital along the axis of Vzz holds 1.47 electrons, and the two across it 1.82 each on average. These counts move charge from anions to cations, so they compare only between sites with like neighbours, and to about 0.03 electron. In our tests such counts followed large changes of a gradient, but not always those of about 10%.", "The gradients are those of the magnetic state, whose order, uneven filling of the orbitals or slight distortion can give a site a gradient or an asymmetry that the structure's symmetry forbids. Where it makes a site's atoms differ, the largest is given. Vzz runs from +9.03 to +9.35 at O6, from +9.48 to +9.99 at O8 and from −7.05 to −6.64 at P2. An NQR line leaves out the hyperfine field of that order, which would split it.", "The remaining notes are on the crystal's structure and ground state.", "The ground state's moments on plutonium are the spins alone, without the orbital moments that spin–orbit coupling brings. The real moments on plutonium, and their order, may be quite different, or they may vanish.", "The magnetic order is undecided, since the lowest states are too close to rank with confidence.", "An order of the f orbitals shifts atoms by up to 0.09 Å, which is averaged out in the structure that is given.", "The electrons with a U may settle in several states, and this is the lowest that a search found in this cell."]}, "run_times": {"this_property": ["r²SCAN+U single point with electric field gradients (34 atoms, 120 k-points, spin-polarised): 92 s on 16 vCPUs (AMD EPYC).", "r²SCAN+U single point (34 atoms, 120 k-points, spin-polarised): 6.0 min on 16 vCPUs (Intel Xeon).", "Together these used 2.0 vCPU-hours."]}}